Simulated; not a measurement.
{"film": "amorphous In–Zn oxide (In:Zn = 1:2)", "defect": "one added H", "method": "Plane-wave PAW DFT in VASP 6.6.1, with the potentials In_d, Ga_d_GW, Zn, O and H, at 450 eV, in a periodic amorphous cell of about 72 metal atoms, made self-consistent at the one k-point (¼, ¼, ¼). Each run begins with a rough one in PBEsol, which in a charged cell gives a BRMIX warning, as it starts from neutral atoms. Every run is a single point at a structure that r²SCAN relaxed in our DFT code, in a cell that a learned potential had quenched. A defect's structure is a minimum from a search about one site. It needn't be the lowest there, nor its charge the stable one. The cell has one defect for about 100 O, and a uniform background cancels any charge. Its O are matched to the perfect film's by the least movement, which also names any vacant site, and a distance from the defect is from the nearest of that site and its H. r²SCAN and LAK are meta-GGAs, and HSE06 is a screened hybrid. A quadrupole coupling, as NMR sees it, is C_Q = eQV_zz/h, where V_zz is the largest principal value in size of the electric field gradient at the nucleus, with the atoms at rest and no spin. η is that tensor's asymmetry, from 0 to 1, and near 1 the sign of C_Q means little. Q is 2.85783 for ²H, −25.58 for ¹⁷O, 772 for ¹¹⁵In, 107 for ⁷¹Ga and 122 for ⁶⁷Zn, in mb (Pyykkö, Mol. Phys. 116, 1328, 2018), the last good to 8%. The cores are frozen, so their polarisation is left out. The atoms described are any H, any hydroxyl's O, the nearest metal to any H on metal and, where electrons are trapped, the nearby metal or pair of metals whose spheres gain most s electrons in r²SCAN. Beside an H, those must also match the metals that hold the electrons in our DFT code. If that leaves no O or no metal, the most changed one is added, which is that within 4 Å whose 1s level the defect moves most, up or down. In, Ga and Zn count as bonded to O within 2.65, 2.35 and 2.5 Å, and to H within 2.45, 2.2 and 2.25, and H to O within 1.3.", "film's_making": "The film is modelled by 7 cubic, periodic and stoichiometric cells of 156 atoms, with no surface and no hydrogen of their own. A learned potential cooled each from a melt, at 10 K/ps from 1,900 to 700 K, at no pressure. 1 more of this film's cells was dropped for beginning to crystallise. r²SCAN relaxed the cells to zero pressure, though a cube keeps a shear stress of about 1 GPa, and aged them: it put a vacancy (neutral, and +2) or a proton at each O, or a hydride beside each metal atom, relaxed, undid that and relaxed again, and kept any form that was over 0.04 eV lower with no O–O or metal–metal bond. A wider search can still find lower ones. A sputtered or ALD film isn't made so, and its structure may differ.", "known_errors": "Against PySCF's r²SCAN with all electrons in 11 small molecules, the gradients at In, Ga and Zn were on average 10 to 12% too small with the usual potentials, and 2 to 4% with semicore ones, which free the next s and p shells. With either they were about 4% too small at O, and 3% too large at H. In four cells of amorphous InGaZnO₄, semicore potentials raised In's by 10%, Ga's by 9% and Zn's by 4%. No value here is corrected for that. In five defects' cells with the usual potentials, a cutoff of 600 eV or four k-points moved an element's in r²SCAN by under 1% on average. No larger cell was tried, and no second code has repeated a film.", "lab_check": "Against seven measured couplings of Zn, Ga and O in crystalline oxides and hydroxides, r²SCAN's median miss was 20%, which misses our bar of 15%, LAK's 20% and HSE06's 18%. r²SCAN's were 20 to 26% too small at three Ga, 43% at the one Zn, and up to 17% too large at three O. With semicore potentials, which we tried afterwards, its median miss was 18%. We found none at In or H, or in a film.", "series": "Quadrupole couplings: added H atoms in amorphous In–Zn oxide (In:Zn = 1:2)", "cell": {"name": "cell 3, site 80", "atoms_with_no_defect": "In24 Zn48 O84", "side_Å": 12.44, "film's_density_g/cm³": 6.17}, "charge": "−1", "hydrogen_is": "H on metal", "atoms_within_4_Å_of_the_defect_or_described_below,_by_their_numbers_in_this_cell,_xyz_in_Å": "H 156: 0.00 0.00 0.00; Zn 62: 1.19 -1.09 0.41; Zn 41: 0.13 1.07 1.34; O 115: -2.32 -0.37 -0.47; Zn 56: -1.91 -1.38 1.17; O 152: 2.22 -0.79 -1.22; Zn 45: -2.08 1.54 -0.75; O 80: -0.94 -0.42 2.52; O 144: 1.82 -0.15 2.08; O 113: 1.68 2.19 0.21; Zn 60: 2.45 1.15 -1.16; Zn 61: -1.64 -1.64 -1.81; O 88: -1.95 1.97 1.32; O 91: -0.80 2.62 -1.70; O 118: 1.16 -2.94 0.99; O 81: 0.06 -2.60 -2.14; Zn 49: -0.18 1.51 -3.13; O 101: -1.79 -3.00 0.01; Zn 67: 1.47 -1.49 -2.84; O 125: -0.99 -0.21 -3.44; Zn 29: 0.02 -3.59 -0.46; Zn 52: 0.55 3.53 -0.63; O 121: 0.52 2.57 2.59; Zn 32: 0.62 -0.91 3.56; Zn 71: -2.13 0.92 3.10; O 137: 1.79 1.92 -2.89", "about_this_form": ["This form came from a search for H on metal, which usually isn't the lowest at this charge: in r²SCAN a hydroxyl beside a metal–metal bond is often lower.", "The film doesn't go back once this defect is undone, so its changes include a lasting rearrangement."], "nuclei": [{"nucleus": "²H of atom 156", "is": "an H on metal", "neighbours_(and_how_many_O_each_metal_has)": "Zn at 1.66 Å (3 O), Zn at 1.72 Å (5 O); nearest O at 2.39 and 2.65 Å", "C_Q_MHz": {"r²SCAN": -0.039, "LAK": -0.04, "HSE06": -0.041}, "η": {"r²SCAN": 0.85, "LAK": 0.84, "HSE06": 0.84}}, {"nucleus": "¹⁷O of atom 115", "is": "the most changed O within 4 Å", "neighbours_(and_how_many_O_each_metal_has)": "Zn at 1.94 Å (5 O), Zn at 1.97 Å (4 O), Zn at 1.97 Å (5 O), Zn at 2.02 Å (4 O)", "from_the_defect_Å": 2.39, "in_the_perfect_film": "Zn at 2.05 Å (5 O), Zn at 2.08 Å (4 O), Zn at 2.09 Å (4 O), Zn at 2.11 Å (5 O), Zn at 2.36 Å (6 O)", "moved_from_there_Å": 1.49, "in_the_perfect_film_in_r²SCAN": {"C_Q_MHz": -2.75, "η": 0.89}, "C_Q_MHz": {"r²SCAN": 2.16, "LAK": 2.14, "HSE06": 2.16}, "η": {"r²SCAN": 0.46, "LAK": 0.42, "HSE06": 0.48}}, {"nucleus": "⁶⁷Zn of atom 62", "is": "the nearest metal to an H on metal", "neighbours": "O at 1.94, 1.96 and 2.01 Å; H at 1.66 Å; nearest metal Zn at 2.58 Å", "from_the_defect_Å": 1.66, "in_the_perfect_film": "O at 1.93, 1.97, 2.02 and 2.09 Å; nearest metal Zn at 2.65 Å", "moved_from_there_Å": 0.23, "in_the_perfect_film_in_r²SCAN": {"C_Q_MHz": -12.7, "η": 0.4}, "C_Q_MHz": {"r²SCAN": 18.7, "LAK": 19.1, "HSE06": 19.1}, "η": {"r²SCAN": 0.64, "LAK": 0.65, "HSE06": 0.68}}], "other_atoms_within_4_Å": {"columns": "the atom (and its neighbours), its distance from the defect in Å, C_Q in MHz in the perfect film in r²SCAN, the same here in r²SCAN, LAK and HSE06, and η here in r²SCAN", "rows": ["Zn 41 (5 O and 1 H, was 6 O) 1.72 10.2 -22.4 -23.3 -23.6 0.67", "Zn 56 (4 O) 2.63 43.5 21.6 22.0 21.9 0.73", "O 152 (InZn3) 2.65 -1.70 -1.32 -1.24 -1.34 0.85", "Zn 45 (5 O) 2.69 -12.1 -26.4 -26.9 -27.4 0.48", "O 80 (Zn4) 2.72 2.19 2.75 2.53 2.84 0.08", "O 144 (InZn3) 2.76 -3.17 -3.08 -2.87 -3.26 0.66", "O 113 (InZn3) 2.77 1.42 2.55 2.38 2.70 0.57", "Zn 60 (4 O) 2.94 -16.9 -18.4 -18.7 -19.0 0.77", "Zn 61 (5 O) 2.95 -6.9 -18.3 -18.8 -19.0 0.96", "O 88 (Zn5) 3.06 2.53 1.96 1.87 2.03 0.23", "O 91 (Zn4) 3.22 -1.76 -1.87 -1.82 -1.90 0.59", "O 118 (Zn4) 3.31 2.59 2.24 2.15 2.31 0.95", "O 81 (Zn4) 3.37 -3.37 -3.11 -2.95 -3.23 0.65", "Zn 49 (4 O) 3.49 19.9 21.2 21.7 21.7 0.82", "O 101 (InZn3) 3.49 -2.19 -2.87 -2.59 -3.10 0.93", "Zn 67 (4 O) 3.52 23.9 24.8 25.4 25.4 0.32", "O 125 (In2Zn2) 3.59 -1.70 1.83 1.74 1.95 0.95", "Zn 29 (4 O) 3.62 13.2 -11.2 -11.4 -11.7 0.80", "Zn 52 (4 O) 3.62 9.2 11.1 11.3 11.2 0.36", "O 121 (InZn3) 3.68 -1.58 -1.11 -1.01 -1.28 0.41", "Zn 32 (4 O) 3.73 -14.5 -13.3 -13.6 -14.0 0.86", "Zn 71 (4 O) 3.87 -26.3 -24.9 -25.1 -26.3 0.59", "O 137 (Zn4) 3.90 1.22 1.11 1.08 1.11 0.15"]}, "run_times": ["r²SCAN ground state, with core levels and field gradients, in VASP, 2 runs (156 to 157 atoms): 632 to 808 s each on 16 vCPUs (AMD EPYC, Intel Xeon).", "LAK ground state, with core levels and field gradients, in VASP (157 atoms): 535 s on 16 vCPUs (AMD EPYC).", "HSE06 ground state, with core levels and field gradients, in VASP (157 atoms): 3,095 s on 16 vCPUs (AMD EPYC)."]}